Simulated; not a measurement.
{"formula": "SrPtAuIn2", "space_group": "P4/nmm", "property": "Bader charges", "method": {"name": "r²SCAN, with Bader's analysis of the density", "program": "our DFT code", "known_error": "In our tests on over 100 crystals, our DFT code's and VASP's mean charges of an element differed by 0.01 e in the median, and by about 0.3 e at most, in perchlorates, where our DFT code's match a calculation with all the electrons."}, "notes": ["A Bader charge is not an oxidation state: in a salt it's usually smaller, and in an alloy it also counts how the atoms share the space.", "Our own script averages the atoms' charges, and gives any maximum of the density on a bond between two like atoms of a non-metal or metalloid to those atoms.", "Electrons between the atoms, as in an electride, count as an atom's unless the density has a maximum there.", "The values leave out spin–orbit coupling."], "structure": {"origin_choice": 2, "cell": {"a": 4.781, "c": 10.627}, "sites": [["Sr", "2c", 0.25, 0.25, 0.2446], ["Pt", "2c", 0.25, 0.25, 0.6227], ["Au", "2a", 0.75, 0.25, 0], ["In", "2b", 0.75, 0.25, 0.5], ["In", "2c", 0.25, 0.25, 0.8691]], "relaxed_in": "r²SCAN", "starting_structure": "a calculated one from the Open Quantum Materials Database"}, "values": {"mean_charges_e": {"Sr": 1.47, "Pt": -1.45, "Au": -0.94, "In": 0.46}, "mean_basin_volumes_Å3": {"Sr": 20.1, "Pt": 30.8, "Au": 27.8, "In": 21.4}}, "ground_state": {"method": "r²SCAN", "program": "our DFT code", "energy_above_hull_meV_per_atom": 21, "magnetic_order": "none"}, "run_times": {"this_property": ["Our DFT code, r²SCAN single point with Bader charges (10 atoms, 384 k-points): 24 s on 4 vCPUs (AMD EPYC)."]}}